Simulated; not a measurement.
{"series": "Fluorite oxides with 2 La on cation sites and 1 anion vacancy, in a cell of 32 formula units, stress-free", "what_changes": "the host", "about": "These values are gathered from the members' own records, and the series may have further members that aren't given here. A pair of members is compared in the methods that have both. The methods disagree on it if two put it in opposite orders, each by more than any stated margin, and it's otherwise too close to tell if one is within that margin. Signs are counted likewise. A percentage is null where the mean size is within the margin. Agreement between methods doesn't show that they're right.", "quantities": [{"quantity": "the monoclinic (P2₁/c) phase's energy over the polar phase's, in meV per formula unit", "methods_and_checks": ["DFT, from structures that the learned potential PET-MAD proposed. Each semilocal functional has its own relaxations, and any other method is a single point on those of r²SCAN+rVV10. The nearest checks against measurements follow, for r²SCAN+rVV10. The tetragonal phase's energy over the monoclinic's at 0 K, against the heats of that change in hot HfO2 and ZrO2: 28% too high on 2 values (mark 30%); the change is 98% off. This missed our marks. Whether the dopants with which one lab found a high remanent polarisation (Y, La, Sr, Ba, Nd, Sm and Er) favour polar over monoclinic HfO2, at 6.25%, more than those with a low one (Al, Ga, In, Mg, Co and Ni): 42 of 42 pairs go the right way. This met our marks. The order within either group wasn't tested. Which way HfO2's phases move with more Y, Sr, Ba, Mg or Ce, against experiment: 5 of 6 go the right way. This met our marks. The wrong one is Mg's."], "members": [{"member": "Hf0.5Zr0.5O2", "r²SCAN+rVV10": -11.5, "r²SCAN": -26.1, "PBEsol": -28.0, "LDA": -16.0, "HSE06": -34.9}, {"member": "HfO2", "r²SCAN+rVV10": -16.8, "r²SCAN": -32.2, "PBEsol": -32.6, "LDA": -21.3, "HSE06": -39.8}, {"member": "ZrO2", "r²SCAN+rVV10": -9.7, "r²SCAN": -23.6, "PBEsol": -26.5, "LDA": -13.7, "HSE06": -33.6}, {"member": "Hf0.75Zr0.25O2", "r²SCAN+rVV10": -14.0, "r²SCAN": -28.9, "PBEsol": -30.0, "LDA": -18.3, "HSE06": -36.8}, {"member": "Hf0.25Zr0.75O2", "r²SCAN+rVV10": -12.3, "r²SCAN": -26.3, "PBEsol": -28.7, "LDA": -16.3, "HSE06": -35.7}], "agreement": {"margin": 2.0, "all methods": {"on_each_member's_sign": {"agree": 5, "disagree": 0}, "on_each_pair's_order": {"agree": 6, "disagree": 0, "too_close_to_tell": 4}}, "r²SCAN against r²SCAN+rVV10": {"on_each_member's_sign": {"agree": 5, "disagree": 0}, "on_each_pair's_order": {"agree": 7, "disagree": 0, "too_close_to_tell": 3}, "mean_difference": -14.6, "mean_absolute_difference_as_percent_of_the_mean_size": 113.2, "mean_absolute_difference_in_changes_between_members_as_percent_of_their_mean_size": 23.4}, "PBEsol against r²SCAN+rVV10": {"on_each_member's_sign": {"agree": 5, "disagree": 0}, "on_each_pair's_order": {"agree": 6, "disagree": 0, "too_close_to_tell": 4}, "mean_difference": -16.3, "mean_absolute_difference_as_percent_of_the_mean_size": 126.7, "mean_absolute_difference_in_changes_between_members_as_percent_of_their_mean_size": 15.0}, "LDA against r²SCAN+rVV10": {"on_each_member's_sign": {"agree": 5, "disagree": 0}, "on_each_pair's_order": {"agree": 7, "disagree": 0, "too_close_to_tell": 3}, "mean_difference": -4.26, "mean_absolute_difference_as_percent_of_the_mean_size": 33.1, "mean_absolute_difference_in_changes_between_members_as_percent_of_their_mean_size": 9.0}, "HSE06 against r²SCAN+rVV10": {"on_each_member's_sign": {"agree": 5, "disagree": 0}, "on_each_pair's_order": {"agree": 6, "disagree": 0, "too_close_to_tell": 4}, "mean_difference": -23.3, "mean_absolute_difference_as_percent_of_the_mean_size": 181.2, "mean_absolute_difference_in_changes_between_members_as_percent_of_their_mean_size": 15.6}}}, {"quantity": "the tetragonal (P4₂/nmc) phase's energy over the polar phase's, in meV per formula unit", "methods_and_checks": ["DFT, from structures that the learned potential PET-MAD proposed. Each semilocal functional has its own relaxations, and any other method is a single point on those of r²SCAN+rVV10. The nearest checks against measurements follow, for r²SCAN+rVV10. The tetragonal phase's energy over the monoclinic's at 0 K, against the heats of that change in hot HfO2 and ZrO2: 28% too high on 2 values (mark 30%); the change is 98% off. This missed our marks. Whether the dopants with which one lab found a high remanent polarisation (Y, La, Sr, Ba, Nd, Sm and Er) favour polar over monoclinic HfO2, at 6.25%, more than those with a low one (Al, Ga, In, Mg, Co and Ni): 42 of 42 pairs go the right way. This met our marks. The order within either group wasn't tested. Which way HfO2's phases move with more Y, Sr, Ba, Mg or Ce, against experiment: 5 of 6 go the right way. This met our marks. The wrong one is Mg's."], "members": [{"member": "Hf0.5Zr0.5O2", "note": "Its own record lists a doubt. The cell that is listed as tetragonal is so only on average. It has distorted with the cell's own period, and only 61% of the Hf and Zr that could have eight bonds keep them. An undistorted tetragonal phase would lie higher.", "r²SCAN+rVV10": 17.1, "r²SCAN": 18.8, "PBEsol": 14.4, "LDA": 4.9, "HSE06": 16.8}, {"member": "HfO2", "note": "Its own record lists a doubt. The cell that is listed as tetragonal is so only on average. It has distorted with the cell's own period, and only 46% of the Hf and Zr that could have eight bonds keep them. An undistorted tetragonal phase would lie higher.", "r²SCAN+rVV10": 32.9, "r²SCAN": 33.5, "PBEsol": 27.5, "LDA": 21.4, "HSE06": 27.6}, {"member": "ZrO2", "r²SCAN+rVV10": 0.3, "r²SCAN": 4.1, "PBEsol": -0.4, "LDA": -16.0, "HSE06": 4.1}, {"member": "Hf0.75Zr0.25O2", "note": "Its own record lists a doubt. The cell that is listed as tetragonal is so only on average. It has distorted with the cell's own period, and only 46% of the Hf and Zr that could have eight bonds keep them. An undistorted tetragonal phase would lie higher.", "r²SCAN+rVV10": 29.6, "r²SCAN": 30.2, "PBEsol": 25.7, "LDA": 20.1, "HSE06": 26.5}, {"member": "Hf0.25Zr0.75O2", "note": "Its own record lists a doubt. Of the Hf and Zr that could have eight bonds in the tetragonal cell, fewer keep them in r²SCAN (50%) than in r²SCAN+rVV10 (84%). So that cell has distorted there, and part of the difference between the functionals is one of structure.", "r²SCAN+rVV10": 10.9, "PBEsol": 8.8, "LDA": -3.8, "HSE06": 11.7}]}, {"quantity": "the polar phase's gap, in eV", "methods_and_checks": ["DFT, from structures that the learned potential PET-MAD proposed. Each semilocal functional has its own relaxations, and any other method is a single point on those of r²SCAN+rVV10. The gap counts a defect's level. The nearest checks against measurements follow. The HSE06 gap, against a film of Hf0.5Zr0.5O2: 6% too high on 1 value (mark 10%). This met our marks."], "members": [{"member": "Hf0.5Zr0.5O2", "r²SCAN+rVV10": 3.94, "r²SCAN": 3.98, "PBEsol": 3.48, "LDA": 3.45, "HSE06": 5.01}, {"member": "HfO2", "r²SCAN+rVV10": 3.98, "r²SCAN": 4.03, "PBEsol": 3.51, "LDA": 3.48, "HSE06": 5.05}, {"member": "ZrO2", "r²SCAN+rVV10": 3.84, "r²SCAN": 3.88, "PBEsol": 3.4, "LDA": 3.38, "HSE06": 4.91}, {"member": "Hf0.75Zr0.25O2", "r²SCAN+rVV10": 4.0, "r²SCAN": 4.05, "PBEsol": 3.52, "LDA": 3.5, "HSE06": 5.07}, {"member": "Hf0.25Zr0.75O2", "r²SCAN+rVV10": 3.94, "r²SCAN": 3.97, "PBEsol": 3.47, "LDA": 3.45, "HSE06": 5.0}], "agreement": {"margin": 0.03, "all methods": {"on_each_member's_sign": {"agree": 5, "disagree": 0}, "on_each_pair's_order": {"agree": 6, "disagree": 0, "too_close_to_tell": 4}}, "r²SCAN against r²SCAN+rVV10": {"on_each_member's_sign": {"agree": 5, "disagree": 0}, "on_each_pair's_order": {"agree": 8, "disagree": 0, "too_close_to_tell": 2}, "mean_difference": 0.042, "mean_absolute_difference_as_percent_of_the_mean_size": 1.1, "mean_absolute_difference_in_changes_between_members_as_percent_of_their_mean_size": 13.9}, "PBEsol against r²SCAN+rVV10": {"on_each_member's_sign": {"agree": 5, "disagree": 0}, "on_each_pair's_order": {"agree": 7, "disagree": 0, "too_close_to_tell": 3}, "mean_difference": -0.464, "mean_absolute_difference_as_percent_of_the_mean_size": 11.8, "mean_absolute_difference_in_changes_between_members_as_percent_of_their_mean_size": 25.0}, "LDA against r²SCAN+rVV10": {"on_each_member's_sign": {"agree": 5, "disagree": 0}, "on_each_pair's_order": {"agree": 6, "disagree": 0, "too_close_to_tell": 4}, "mean_difference": -0.488, "mean_absolute_difference_as_percent_of_the_mean_size": 12.4, "mean_absolute_difference_in_changes_between_members_as_percent_of_their_mean_size": 25.0}, "HSE06 against r²SCAN+rVV10": {"on_each_member's_sign": {"agree": 5, "disagree": 0}, "on_each_pair's_order": {"agree": 8, "disagree": 0, "too_close_to_tell": 2}, "mean_difference": 1.07, "mean_absolute_difference_as_percent_of_the_mean_size": 27.1, "mean_absolute_difference_in_changes_between_members_as_percent_of_their_mean_size": 5.6}}}, {"quantity": "the barrier to uniform reversal by the tetragonal structure, in meV per formula unit", "methods_and_checks": ["DFT, from structures that the learned potential PET-MAD proposed. Each semilocal functional has its own relaxations, and any other method is a single point on those of r²SCAN+rVV10. A barrier is its top over the starting state, so it leaves out the larger climb from any lower structure on the way. Barriers have no measured values. The nearest checks against measurements follow, for r²SCAN+rVV10. The steepest slope of a uniform reversal's energy against its polarisation, on the route where it's least, against the coercive fields along c of (111) HfO2 films with Ce, Y or Zr: 7.7 times as large on 5 values (mark 50%). This missed our marks. Films switch by nuclei and moving walls."], "members": [{"member": "Hf0.5Zr0.5O2", "r²SCAN+rVV10": 58.8, "r²SCAN": 55.0, "PBEsol": 52.1, "LDA": 50.6, "HSE06": 52.4}, {"member": "HfO2", "r²SCAN+rVV10": 71.4, "r²SCAN": 68.2, "PBEsol": 63.0, "LDA": 63.7, "HSE06": 62.1}, {"member": "ZrO2", "r²SCAN+rVV10": 47.1, "r²SCAN": 47.7, "PBEsol": 43.0, "LDA": 37.6, "HSE06": 44.4}, {"member": "Hf0.75Zr0.25O2", "r²SCAN+rVV10": 57.8, "r²SCAN": 57.4, "PBEsol": 50.1, "LDA": 52.1, "HSE06": 51.5}, {"member": "Hf0.25Zr0.75O2", "r²SCAN+rVV10": 54.0, "r²SCAN": 51.7, "PBEsol": 48.6, "LDA": 45.6, "HSE06": 49.2}], "agreement": {"margin": 2.0, "all methods": {"on_each_member's_sign": {"agree": 5, "disagree": 0}, "on_each_pair's_order": {"agree": 8, "disagree": 0, "too_close_to_tell": 2}}, "r²SCAN against r²SCAN+rVV10": {"on_each_member's_sign": {"agree": 5, "disagree": 0}, "on_each_pair's_order": {"agree": 9, "disagree": 0, "too_close_to_tell": 1}, "mean_difference": -1.82, "mean_absolute_difference_as_percent_of_the_mean_size": 3.6, "mean_absolute_difference_in_changes_between_members_as_percent_of_their_mean_size": 21.7}, "PBEsol against r²SCAN+rVV10": {"on_each_member's_sign": {"agree": 5, "disagree": 0}, "on_each_pair's_order": {"agree": 8, "disagree": 0, "too_close_to_tell": 2}, "mean_difference": -6.46, "mean_absolute_difference_as_percent_of_the_mean_size": 11.2, "mean_absolute_difference_in_changes_between_members_as_percent_of_their_mean_size": 20.4}, "LDA against r²SCAN+rVV10": {"on_each_member's_sign": {"agree": 5, "disagree": 0}, "on_each_pair's_order": {"agree": 9, "disagree": 0, "too_close_to_tell": 1}, "mean_difference": -7.9, "mean_absolute_difference_as_percent_of_the_mean_size": 13.7, "mean_absolute_difference_in_changes_between_members_as_percent_of_their_mean_size": 15.5}, "HSE06 against r²SCAN+rVV10": {"on_each_member's_sign": {"agree": 5, "disagree": 0}, "on_each_pair's_order": {"agree": 9, "disagree": 0, "too_close_to_tell": 1}, "mean_difference": -5.9, "mean_absolute_difference_as_percent_of_the_mean_size": 10.2, "mean_absolute_difference_in_changes_between_members_as_percent_of_their_mean_size": 27.7}}}, {"quantity": "the barrier to uniform reversal across the cation planes, in meV per formula unit", "methods_and_checks": ["DFT, from structures that the learned potential PET-MAD proposed. Each semilocal functional has its own relaxations, and any other method is a single point on those of r²SCAN+rVV10. A barrier is its top over the starting state, so it leaves out the larger climb from any lower structure on the way. Barriers have no measured values. The nearest checks against measurements follow, for r²SCAN+rVV10. The steepest slope of a uniform reversal's energy against its polarisation, on the route where it's least, against the coercive fields along c of (111) HfO2 films with Ce, Y or Zr: 7.7 times as large on 5 values (mark 50%). This missed our marks. Films switch by nuclei and moving walls."], "members": [{"member": "Hf0.5Zr0.5O2", "r²SCAN+rVV10": 136.1, "r²SCAN": 146.6, "PBEsol": 137.1, "LDA": 134.4, "HSE06": 164.3}, {"member": "HfO2", "r²SCAN+rVV10": 153.4, "r²SCAN": 164.4, "PBEsol": 153.2, "LDA": 150.8, "HSE06": 179.6}, {"member": "ZrO2", "r²SCAN+rVV10": 123.7, "r²SCAN": 134.5, "PBEsol": 126.4, "LDA": 124.5, "HSE06": 152.6}, {"member": "Hf0.75Zr0.25O2", "r²SCAN+rVV10": 144.7, "r²SCAN": 155.5, "PBEsol": 145.5, "LDA": 143.1, "HSE06": 172.3}, {"member": "Hf0.25Zr0.75O2", "r²SCAN+rVV10": 128.8, "r²SCAN": 139.4, "PBEsol": 130.8, "LDA": 128.5, "HSE06": 157.1}], "agreement": {"margin": 2.0, "all methods": {"on_each_member's_sign": {"agree": 5, "disagree": 0}, "on_each_pair's_order": {"agree": 10, "disagree": 0}}, "r²SCAN against r²SCAN+rVV10": {"on_each_member's_sign": {"agree": 5, "disagree": 0}, "on_each_pair's_order": {"agree": 10, "disagree": 0}, "mean_difference": 10.7, "mean_absolute_difference_as_percent_of_the_mean_size": 7.8, "mean_absolute_difference_in_changes_between_members_as_percent_of_their_mean_size": 1.6}, "PBEsol against r²SCAN+rVV10": {"on_each_member's_sign": {"agree": 5, "disagree": 0}, "on_each_pair's_order": {"agree": 10, "disagree": 0}, "mean_difference": 1.26, "mean_absolute_difference_as_percent_of_the_mean_size": 1.0, "mean_absolute_difference_in_changes_between_members_as_percent_of_their_mean_size": 9.3}, "LDA against r²SCAN+rVV10": {"on_each_member's_sign": {"agree": 5, "disagree": 0}, "on_each_pair's_order": {"agree": 10, "disagree": 0}, "mean_difference": -1.08, "mean_absolute_difference_as_percent_of_the_mean_size": 1.0, "mean_absolute_difference_in_changes_between_members_as_percent_of_their_mean_size": 10.9}, "HSE06 against r²SCAN+rVV10": {"on_each_member's_sign": {"agree": 5, "disagree": 0}, "on_each_pair's_order": {"agree": 10, "disagree": 0}, "mean_difference": 27.8, "mean_absolute_difference_as_percent_of_the_mean_size": 20.3, "mean_absolute_difference_in_changes_between_members_as_percent_of_their_mean_size": 8.1}}}, {"quantity": "the barrier on the lowest free path found, in meV per formula unit", "methods_and_checks": ["DFT, from structures that the learned potential PET-MAD proposed. Each semilocal functional has its own relaxations, and any other method is a single point on those of r²SCAN+rVV10. A barrier is its top over the starting state, so it leaves out the larger climb from any lower structure on the way. On a free path the rows of atoms needn't reverse in step, so its barrier depends on the cell's size. The main method is r²SCAN+rVV10. The other methods have only the saddle that is highest in the main one. Barriers have no measured values. The nearest checks against measurements follow, for r²SCAN+rVV10. The steepest slope of a uniform reversal's energy against its polarisation, on the route where it's least, against the coercive fields along c of (111) HfO2 films with Ce, Y or Zr: 7.7 times as large on 5 values (mark 50%). This missed our marks. Films switch by nuclei and moving walls."], "members": [{"member": "Hf0.5Zr0.5O2", "r²SCAN+rVV10": 39.6, "r²SCAN": 45.4, "PBEsol": 41.4, "LDA": 39.4, "HSE06": 52.8}, {"member": "HfO2", "r²SCAN+rVV10": 43.8, "r²SCAN": 49.4, "PBEsol": 44.7, "LDA": 42.6}, {"member": "ZrO2", "r²SCAN+rVV10": 30.6, "r²SCAN": 29.1, "PBEsol": 28.1, "LDA": 25.3, "HSE06": 27.3}, {"member": "Hf0.75Zr0.25O2", "r²SCAN+rVV10": 41.2, "r²SCAN": 46.7, "PBEsol": 42.8, "LDA": 40.8, "HSE06": 54.2}, {"member": "Hf0.25Zr0.75O2", "r²SCAN+rVV10": 34.2, "r²SCAN": 32.7, "PBEsol": 31.4, "LDA": 28.7, "HSE06": 31.1}]}, {"quantity": "the polarisation that reverses by the tetragonal structure, in μC/cm²", "methods_and_checks": ["DFT, from structures that the learned potential PET-MAD proposed. Each semilocal functional has its own relaxations, and any other method is a single point on those of r²SCAN+rVV10. The nearest checks against measurements follow, for r²SCAN+rVV10. The polarisation by the tetragonal route, against spontaneous ones inferred from Y-doped HfO2 films: 12% off on 3 values (mark 20%). This met our marks. That polarisation, against √3 times the remanent one of (111) HfO2 films with Ce, Y or Zr: 2.1 times as large on 5 values (mark 20%); the changes are 46% off; 2 of 2 go the right way. This missed our marks. A remanent value counts only the part of a film that is polar and switches."], "members": [{"member": "Hf0.5Zr0.5O2", "r²SCAN+rVV10": 47.2, "r²SCAN": 45.5, "PBEsol": 47.7, "LDA": 49.2}, {"member": "HfO2", "r²SCAN+rVV10": 47.8, "r²SCAN": 46.0, "PBEsol": 48.0, "LDA": 50.2}, {"member": "ZrO2", "r²SCAN+rVV10": 45.4, "r²SCAN": 43.7, "PBEsol": 46.2, "LDA": 45.3}, {"member": "Hf0.75Zr0.25O2", "r²SCAN+rVV10": 47.5, "r²SCAN": 45.9, "PBEsol": 47.9, "LDA": 49.7}, {"member": "Hf0.25Zr0.75O2", "r²SCAN+rVV10": 46.8, "r²SCAN": 45.1, "PBEsol": 47.3, "LDA": 48.4}], "agreement": {"margin": 0.3, "all methods": {"on_each_member's_sign": {"agree": 5, "disagree": 0}, "on_each_pair's_order": {"agree": 7, "disagree": 0, "too_close_to_tell": 3}}, "r²SCAN against r²SCAN+rVV10": {"on_each_member's_sign": {"agree": 5, "disagree": 0}, "on_each_pair's_order": {"agree": 8, "disagree": 0, "too_close_to_tell": 2}, "mean_difference": -1.7, "mean_absolute_difference_as_percent_of_the_mean_size": 3.6, "mean_absolute_difference_in_changes_between_members_as_percent_of_their_mean_size": 7.3}, "PBEsol against r²SCAN+rVV10": {"on_each_member's_sign": {"agree": 5, "disagree": 0}, "on_each_pair's_order": {"agree": 7, "disagree": 0, "too_close_to_tell": 3}, "mean_difference": 0.48, "mean_absolute_difference_as_percent_of_the_mean_size": 1.0, "mean_absolute_difference_in_changes_between_members_as_percent_of_their_mean_size": 23.6}, "LDA against r²SCAN+rVV10": {"on_each_member's_sign": {"agree": 5, "disagree": 0}, "on_each_pair's_order": {"agree": 8, "disagree": 0, "too_close_to_tell": 2}, "mean_difference": 1.62, "mean_absolute_difference_as_percent_of_the_mean_size": 3.5, "mean_absolute_difference_in_changes_between_members_as_percent_of_their_mean_size": 101.8}}}, {"quantity": "the polarisation that reverses across the cation planes, in μC/cm²", "methods_and_checks": ["DFT, from structures that the learned potential PET-MAD proposed. Each semilocal functional has its own relaxations, and any other method is a single point on those of r²SCAN+rVV10. The nearest checks against measurements follow, for r²SCAN+rVV10. The polarisation by the tetragonal route, against spontaneous ones inferred from Y-doped HfO2 films: 12% off on 3 values (mark 20%). This met our marks. That polarisation, against √3 times the remanent one of (111) HfO2 films with Ce, Y or Zr: 2.1 times as large on 5 values (mark 20%); the changes are 46% off; 2 of 2 go the right way. This missed our marks. A remanent value counts only the part of a film that is polar and switches."], "members": [{"member": "Hf0.5Zr0.5O2", "r²SCAN+rVV10": 65.4, "r²SCAN": 66.7, "PBEsol": 65.7, "LDA": 65.4}, {"member": "HfO2", "r²SCAN+rVV10": 66.2, "r²SCAN": 67.7, "PBEsol": 66.5, "LDA": 66.2}, {"member": "ZrO2", "r²SCAN+rVV10": 65.4, "r²SCAN": 66.8, "PBEsol": 65.7, "LDA": 65.7}, {"member": "Hf0.75Zr0.25O2", "r²SCAN+rVV10": 65.9, "r²SCAN": 67.1, "PBEsol": 66.0, "LDA": 65.7}, {"member": "Hf0.25Zr0.75O2", "r²SCAN+rVV10": 65.0, "r²SCAN": 66.4, "PBEsol": 65.4, "LDA": 65.1}], "agreement": {"margin": 0.3, "all methods": {"on_each_member's_sign": {"agree": 5, "disagree": 0}, "on_each_pair's_order": {"agree": 4, "disagree": 0, "too_close_to_tell": 6}}, "r²SCAN against r²SCAN+rVV10": {"on_each_member's_sign": {"agree": 5, "disagree": 0}, "on_each_pair's_order": {"agree": 6, "disagree": 0, "too_close_to_tell": 4}, "mean_difference": 1.36, "mean_absolute_difference_as_percent_of_the_mean_size": 2.1, "mean_absolute_difference_in_changes_between_members_as_percent_of_their_mean_size": 24.1}, "PBEsol against r²SCAN+rVV10": {"on_each_member's_sign": {"agree": 5, "disagree": 0}, "on_each_pair's_order": {"agree": 4, "disagree": 0, "too_close_to_tell": 6}, "mean_difference": 0.28, "mean_absolute_difference_as_percent_of_the_mean_size": 0.4, "mean_absolute_difference_in_changes_between_members_as_percent_of_their_mean_size": 20.7}, "LDA against r²SCAN+rVV10": {"on_each_member's_sign": {"agree": 5, "disagree": 0}, "on_each_pair's_order": {"agree": 5, "disagree": 0, "too_close_to_tell": 5}, "mean_difference": 0.04, "mean_absolute_difference_as_percent_of_the_mean_size": 0.2, "mean_absolute_difference_in_changes_between_members_as_percent_of_their_mean_size": 37.9}}}]}